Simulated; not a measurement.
{"formula": "NaBiHgF6", "space_group": "P3", "property": "electric field gradients and quadrupole couplings", "method": {"name": "r²SCAN", "program": "dft", "known_error": "These runs use's own PAW data, which differ from the ground state's."}, "notes": ["Spin–orbit coupling is left out, which can move the gradients at and beside Bi and Hg. In our tests it moved some heavy elements' by next to nothing, and Bi's in Bi₂Se₃ by over half.", "We haven't compared a gradient at Hg with measurement, so the known error doesn't cover it."], "caution": "Some of these results are doubtful; see the notes after them.", "structure": {"cell": {"a": 6.052, "c": 3.697}, "sites": [["Na", "1a", 0, 0, 0], ["Bi", "1b", "1/3", "2/3", 0.307], ["Hg", "1c", "2/3", "1/3", 0.7861], ["F", "3d", 0.0869, 0.393, 0.7943], ["F", "3d", 0.3765, 0.3016, 0.2894]], "relaxed_in": "r²SCAN", "starting_structure": "a calculated one, made by putting other elements into a structure from the Materials Project or the Crystallography Open Database and relaxing it with the learned potential PET-OMat"}, "values": {"sites": {"Na": {"Vzz_1e21_V_per_m2": 1.35, "asymmetry": 0.0, "isotope": "23Na", "quadrupole_coupling_size_MHz": 3.38, "highest_NQR_line_MHz": 1.69}, "Bi": {"Vzz_1e21_V_per_m2": 3.27, "asymmetry": 0.0, "Vzz_axis": "along c", "isotope": "209Bi", "quadrupole_coupling_size_MHz": 33.3, "highest_NQR_line_MHz": 5.55}, "Hg": {"Vzz_1e21_V_per_m2": 0.99, "asymmetry": 0.0, "isotope": "201Hg", "quadrupole_coupling_size_MHz": 9.23, "highest_NQR_line_MHz": 4.61}, "F1": {"Vzz_1e21_V_per_m2": -3.63, "asymmetry": 0.58}, "F2": {"Vzz_1e21_V_per_m2": 3.04, "asymmetry": 0.82}}}, "ground_state": {"method": "r²SCAN", "program": "dft", "energy_above_hull_meV_per_atom": 0, "magnetic_order": "none"}, "notes_on_the_results": {"notes": ["The gradients are for atoms at rest. Vzz is the tensor's principal value of largest size. A coupling is the size of eQVzz/h, for the isotope's tabulated quadrupole moment Q (Stone, IAEA, INDC(NDS)-0833, 2021, and for Bi arXiv:2503.19488). A site's number counts its element's sites in the structure's order.", "By Löwdin's projections in the DFT code, Bi's p orbital along the axis of Vzz holds 0.43 electrons, and the two across it 0.42 each on average. These counts move charge from anions to cations, so they compare only between sites with like neighbours, and to about 0.03 electron. In our tests an imbalance of under 0.2 electron followed the gradient poorly.", "Where the asymmetry is near 1, Vzz's sign and axis say little.", "The remaining notes are on the crystal's structure and ground state.", "Spin–orbit coupling narrows the gap in r²SCAN little, if at all. In our tests on such compounds of Pb, Bi or Po, that gap was typically 20 to 30% narrower than HSE06's, which may itself be too wide.", "We don't give the band gap with spin–orbit coupling, which is in doubt."]}, "run_times": {"this_property": ["r²SCAN single point with electric field gradients (9 atoms, 288 k-points): 18 s on 4 vCPUs (Intel Xeon).", "r²SCAN single point (9 atoms, 288 k-points): 12 s on 4 vCPUs (AMD EPYC).", "Together these used 2.0 vCPU-minutes."]}}